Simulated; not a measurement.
{"formula": "YAuSe2", "space_group": "Ama2", "property": "spin–orbit splittings at the band edges", "method": {"name": "r²SCAN with spin–orbit coupling", "program": "dft", "known_error": "In our tests on 11 semiconductors with no atom heavier than tellurium, r²SCAN's split-off energies were typically 5% under the measured ones (in Carrier and Wei, arXiv:cond-mat/0403409), while its gaps are usually too narrow, and its spin splittings have had only one test against measurement (Sakano et al., arXiv:1205.3005)."}, "notes": ["The bands, and so the gap, were made self-consistent with spin–orbit coupling, with no atom moved.", "The ground state's gap with the coupling is from another run, whose band edges were sought in another way.", "Coordinates of k are in the reciprocal axes of the conventional cell.", "The remaining notes are on the crystal's structure and ground state.", "The gap in r²SCAN is typically 20 to 30% too narrow, by our tests."], "caution": "The crystal's structure or ground state is in some doubt; see the notes after the results.", "values": {"r²SCAN_gap_without_the_coupling_eV": 1.14, "r²SCAN_gap_with_the_coupling_eV": 1.05, "valence_top_at": "near k = (0.06, 0, 1)", "conduction_bottom_at": "near k = (0.46, 0.49, 0.01)", "valence_spin_splitting_meV": 35, "valence_spin_splitting_coefficient_α_eV_Å": 0.36, "conduction_spin_splitting_meV": 120}, "structure": {"cell": {"a": 7.841, "b": 3.906, "c": 12.491}, "sites": [["Y", "4b", 0.25, 0.0133, 0], ["Au", "4a", 0, 0, 0.1959], ["Se", "4a", 0, 0, 0.4241], ["Se", "4b", 0.25, 0.1046, 0.6847]], "relaxed_in": "r²SCAN", "starting_structure": "a calculated one from the Alexandria database"}, "ground_state": {"method": "r²SCAN", "program": "dft", "energy_above_hull_meV_per_atom": 88, "magnetic_order": "none"}, "notes_on_the_results": {"notes": ["Without the coupling, neither edge is a threefold level that lies clear of the other bands, so no split-off energy is given.", "Spins at the valence edge: the band's two branches lie 35 meV apart. The edge lies 0.050 Å⁻¹ from the zone-boundary point k = (0, 0, 1), where time reversal makes them meet, and 10 meV higher than the band there. Near that point they part by 2αk, with a linear coefficient α of 0.36 eV Å along [1 0 0] and next to nothing across it. The spins keep mostly to one axis, along [0 1 0]. Their component along it makes up 99% of their squared length, with each direction of k weighted by its splitting squared. Rashba's pattern makes up 59% of the spins' squared length, with the same weights.", "Spins at the conduction edge: the band's two branches lie 123 meV apart. The edge is a valley away from the k-points at which time reversal makes them meet, so it has no linear coefficient. Of such points the band comes nearest to the edge at the zone-boundary point k = (0.5, 0.5, 0.5), 28 meV higher, near which its branches part by 2αk, with α of 1.34 eV Å along [1 0 0], 0.35 roughly along [0 3 1], and next to nothing at right angles to both.", "The remaining notes are on the crystal's structure and ground state.", "Another structure of this formula, one built by analogy with a form of YAgSe₂, in space group Pnma, lies 32 meV per atom below the crystal."]}, "run_times": {"this_property": ["r²SCAN+SOC single point with band energies (8 atoms, 48 k-points, with a search for the band edges over many further k-points): 23 s on 16 vCPUs (AMD EPYC)."]}}